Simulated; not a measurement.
{"formula": "SrIn2Se2S2", "space_group": "Cccm", "property": "band gap", "method": {"name": "HSE06, without phonons or spin–orbit coupling, but for the values that name the coupling", "program": "dft", "known_error": "In our tests on 150 semiconductors to which it gave 1 to 4 eV, HSE06 missed the measured gap by 0.3 eV on average, and was up to about 1 eV too narrow in ionic ones."}, "notes": ["HSE06's band edges were sought on its k-mesh, at points where the ground state's bands lie at or near their edges, and where its own levels pointed to a narrower gap. So a place that symmetry doesn't fix is usually taken from those bands, and is only rough.", "Coordinates of k are in the reciprocal axes of the conventional cell."], "values": {"band_gap_eV": 2.92, "gap_type": "indirect", "valence_top_at": "near k = (0, 0.35, 0)", "conduction_bottom_at": "Γ", "least_direct_gap_eV": 2.99, "least_direct_gap_at": "Γ", "band_gap_with_spin_orbit_eV": 2.91}, "structure": {"cell": {"a": 6.661, "b": 10.644, "c": 10.784}, "sites": [["Sr", "4a", 0, 0, 0.25], ["In", "8l", 0.0028, 0.2769, 0], ["Se", "8k", 0.25, 0.25, 0.318], ["S", "8l", 0.2146, 0.0763, 0]], "relaxed_in": "r²SCAN+rVV10", "starting_structure": "a calculated one, made by putting other elements into a structure from the Materials Project or the Crystallography Open Database and relaxing it with the learned potential PET-OMat"}, "ground_state": {"method": "r²SCAN+rVV10", "program": "dft", "energy_above_hull_meV_per_atom": 13, "band_gap_eV": 2.42, "magnetic_order": "none"}, "notes_on_the_results": {"notes": ["At their nearest, the two edges' k-points lie 0.21 Å⁻¹ apart.", "The gap with spin–orbit coupling is HSE06's, less the 0.01 eV that the coupling takes from the gap in r²SCAN on this structure."]}, "run_times": {"this_property": ["HSE06 single point with band energies (14 atoms, 32 k-points, bands at 5 k-points): 32 s on 16 vCPUs (AMD EPYC).", "r²SCAN single point, 2 runs (14 atoms): 10 s (32 k-points) and 25 s (108 k-points) on 4 vCPUs (AMD EPYC).", "r²SCAN single point with band energies (14 atoms, 32 k-points, bands at 55 k-points): 10 s on 16 vCPUs (AMD EPYC).", "r²SCAN single point with band energies (14 atoms, 32 k-points, bands at 18 k-points): 17 s on 4 vCPUs (AMD EPYC).", "r²SCAN+SOC single point with band energies (14 atoms, 32 k-points, with a search for the band edges over many further k-points): 19 s on 16 vCPUs (AMD EPYC).", "Together these used 20 vCPU-minutes.", "Of these, the runs added for a study of the band edges with spin–orbit coupling (methods run: r²SCAN, r²SCAN+SOC) used 11 vCPU-minutes.", "A calculation may also rest on runs that weren't added for it."]}}